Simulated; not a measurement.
{"formula": "CsOH", "space_group": "Pnma", "property": "lattice thermal conductivity", "of": {"temperature_K": 600}, "method": {"name": "the phonons' Boltzmann equation with three-phonon, four-phonon and isotope scattering, and wave-like tunnelling between branches, on forces from r²SCAN", "program": "The DFT code, phono3py 4.13 and FourPhonon 1.3, with our own scripts for the force constants", "known_error": "In our tests near 300 K, some in PBEsol, crystals that were too anharmonic for this method or had imaginary modes came out at 0.3 to 4 times the measured value."}, "notes": ["The crystal is taken as perfectly ordered, and any mixing of its elements on one kind of site, as in a solid solution, would usually lower the conductivity, and greatly if their masses differ widely.", "Wavevectors q are in the reciprocal axes of the conventional cell.", "The remaining notes are on the crystal's structure and ground state.", "The gap in r²SCAN is typically 20 to 30% too narrow, by our tests."], "caution": "Some of these results are doubtful; see the notes after them.", "structure": {"cell": {"a": 4.502, "b": 4.332, "c": 11.414}, "sites": [["Cs", "4c", 0.2466, 0.25, 0.1117], ["O", "4c", 0.222, 0.25, 0.844], ["H", "4c", 0.377, 0.25, 0.7849]], "relaxed_in": "r²SCAN", "starting_structure": "a calculated one from the Materials Cloud three-dimensional crystals database, as copied in the data set Massive Atomic Diversity"}, "values": {"conductivity_W_per_m_K": null}, "ground_state": {"method": "r²SCAN", "program": "dft", "energy_above_hull_meV_per_atom": 0, "magnetic_order": "none"}, "notes_on_the_results": {"notes": ["The conductivity isn't settled, since in displacements as large as thermal motion's at 600 K the cubic forces are 43.9% of the harmonic ones, and we trust force constants of the lattice at rest only up to 30%. The fitted force constants give no imaginary phonon.", "Its phonons' widths are on average 64.9% of their frequencies, counting none as over 100%, where we trust this perturbation theory only up to 8%. Without four-phonon scattering, whose calculated rates are unsure once they are so high, the mean width would be 16.6%. The solution itself came to 1.71 W/(m K), as a mean over directions. That and the figures below may be far off, and count as no values. In our tests, crystals that were too anharmonic mostly came out at 0.4 to 0.9 times their measured conductivities, but CuI at 4 times. The force constants were fitted to the forces in 118 randomly displaced supercells, with Born charges found by perturbation theory with r²SCAN.", "By direction, the solution came to 2.48 W/(m K) along a, 0.31 along b and 2.35 along c.", "The heat capacity is 1.85 MJ/(m³ K). In displacements as large as classical thermal motion's, the cubic forces are 44% of the harmonic ones. The strongest bonds set that figure, which says little of a loosely held atom. Over all the modes, most of which carry little heat, the phonons' widths are on average 64.9% of their frequencies, and would be 16.6% without four-phonon scattering. Four-phonon collisions make 57% of the scattering of those that carry the heat.", "Half of the heat is carried by phonons below 28 cm⁻¹, and nine tenths below 148, in a spectrum that reaches 3628 and whose widest gap runs from 905 to 3593. Half is carried by free paths of over 2.0 nm, in modes that hold 0.90% of the heat capacity. Half is carried by phonons that are faster than 1.6 km/s, and half by those that live longer than 1.1 ps. These medians follow whichever modes still carry the heat, so more scattering can raise them. Those figures are of the mean over directions. In the worst one, half of the heat is carried by modes that hold 0.61% of the heat capacity, and the carriers' velocities have a median component that way of 1.3 km/s, and their lifetimes a median of 1.1 ps. In the best, those are 0.51%, 1.5 km/s and 0.96 ps.", "By frequency, in steps of 25 cm⁻¹ from zero, the shares of the heat are 43, 33, 11, 1, 1, 2, 2, 2 and 5%, with 2% above 225. By branch, counted from the lowest at each wavevector, the first 6 carry 19, 25, 23, 4, 5 and 2%, and the other 30 together 23%.", "These are the 8 modes with the largest shares of the heat on this mesh of 715 wavevectors, each with its number of equivalent wavevectors, its frequency, speed and lifetime, and their joint share: branch 3 at q = (1/11, 0, 0), ×2, 17 cm⁻¹, 2.5 km/s, 7.7 ps, 3.9%; branch 3 at q = (0, 1/13, 0), ×2, 18 cm⁻¹, 3.0 km/s, 6.6 ps, 3.8%; branch 2 at q = (0, 0, 1/5), ×2, 11 cm⁻¹, 1.8 km/s, 18 ps, 3.7%; branch 3 at q = (1/11, 0, 1/5), ×4, 26 cm⁻¹, 2.8 km/s, 2.8 ps, 2.7%; branch 1 at q = (0, 1/13, 1/5), ×4, 14 cm⁻¹, 1.7 km/s, 5.7 ps, 1.8%; branch 2 at q = (0, 1/13, 1/5), ×4, 15 cm⁻¹, 1.7 km/s, 5.2 ps, 1.8%; branch 1 at q = (1/11, 0, 0), ×2, 12 cm⁻¹, 1.8 km/s, 7.2 ps, 1.8%; branch 3 at q = (0, 1/13, 1/5), ×4, 22 cm⁻¹, 2.6 km/s, 2.2 ps, 1.7%. The modes nearest Γ also stand for the longer waves that the mesh misses, so their shares, and those of the lowest frequencies, depend on the mesh. The four-phonon rates are sampled at random, so the lifetime and share of a mode that is scattered mostly that way can be far off.", "It would be 17% higher without four-phonon scattering, the same with one isotope of each element, and the same by relaxation times, which treat every collision as resisting the flow. Tunnelling between modes gives 92% of it, or 1.6 W/(m K), which is left out of the shares of the heat above. In grains of 100 nm, whose walls scatter every phonon, it is 1.70 W/(m K), or 99% as much. That includes 1.6 W/(m K) of tunnelling, which was calculated again with the walls' scattering added to the modes' widths. Of the heat in those grains, tunnelling aside, half is carried below 30 cm⁻¹ and nine tenths below 156, and the lowest three branches carry 64%. With tunnelling, the conductivity within such a grain is 2.47 W/(m K) along a, 0.30 along b and 2.34 along c. Tunnelling isn't calculated again for the mean values without four-phonon scattering and with one isotope of each element, but is held at 1.6 W/(m K).", "By the fitted force constants, the lowest optical mode at Γ is 35 cm⁻¹, moving the atoms mostly along b, with 86% of its kinetic energy on Cs and 14% on O; and the lowest mode of the waves that double the cell, at q = (0, 0, 1/2), is 19 cm⁻¹, moving the atoms mostly along b, with 88% of its kinetic energy on Cs and 12% on O. Under 40 cm⁻¹ the fit can be off by tens of cm⁻¹, and can hide a weak instability. A mode can be low because its atoms are heavy, so these shares needn't show which atom is held most loosely.", "At 600 K its phonons are strongly damped. Heat then also shifts their frequencies, which is left out, and can change the value by a third or more. The widths and the four-phonon share may be too high, and the conductivity too low, since the crystal has stiff bonds, with phonons up to 3628 cm⁻¹, and where such bonds swing, as in a molecular ion, this method can overstate four-phonon scattering. Hydrogen's zero-point motion is large, and its effect on the force constants is left out. In our test, r²SCAN gave LiH 1.5 times its measured conductivity, and NaH 3 times a pressed pellet's.", "A separate calculation of its harmonic spectrum, by frozen waves, found no imaginary mode at its own wavevectors."]}, "run_times": {"this_property": ["Drawing of randomly displaced supercells: 2 s on 4 vCPUs (AMD EPYC).", "r²SCAN single point, 40 runs: from 5 s (60 atoms, 4 k-points) to 11 s (60 atoms, 2×2×2 k-mesh) on 16 vCPUs (AMD EPYC), summing to 4.9 min.", "r²SCAN single point, 82 runs: from 8 s (36 atoms, 4 k-points) to 16 s (48 atoms, 6 k-points) on 4 vCPUs (AMD EPYC), summing to 17 min.", "r²SCAN DFPT permittivity and Born charges with their ground state (12 atoms, 48 k-points, further k-points of its own for the field's response): 9 s on 16 vCPUs (AMD EPYC).", "phono3py and FourPhonon, phonon Boltzmann transport with three-phonon scattering and randomly sampled four-phonon processes, after a fit of force constants to given forces (12 atoms, 715 three-phonon q-points): 3.4 min on 16 vCPUs (AMD EPYC).", "Together these used 3.4 vCPU-hours."]}}